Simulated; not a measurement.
{"material": "amorphous SiO₂/largely crystalline HfO₂ with an oxide layer of 75% Nb and 25% Te", "family": "dipole layers between amorphous silica and largely crystalline hafnia", "design": {"dopant": "Te", "codopant": "Nb", "share": 75}, "added_cations_1e14_per_cm2": {"Nb": 5.44, "Te": 1.81}, "method": "Learned potentials made this structure. NEP89 quenched the two films, and PET-MAD relaxed them, and then, with every mass set to 25 u, melted the middle of the stack at 5000 K, held it at 3200 K for 4.5 ps, cooled it to 1400 K in 9 ps and then to 100 K, and relaxed it. r²SCAN at 500 eV (PAW, Γ point, dipole correction) then relaxed it for up to 12 steps, towards 0.12 eV/Å. Atoms tagged 0 stayed where the potentials put them, and those tagged 2 moved as one body. The undoped stacks' and crystalline oxides' values were calculated beforehand in the DFT code, with the same PAW files. A threshold shift is the vacuum step of a blank, which is the same stack with a layer of HfO₂, less this stack's.", "check_against_measurements": "This method missed its check: for six elements, differences between mean shifts were 0.32 V off, where 0.25 was allowed and predicting no change gives 0.44. That supports a large change's direction, and not its size. The other quantities are unchecked. No measured shift was compared for Nb. No measured shift was compared for Te.", "limits": "There is no silicon channel, gate metal or fixed charge, and the layer was put at the interface by hand. The potentials have no explicit long-range electrostatics. PET-MAD's energies favour large dipoles more than r²SCAN's do, so it probably exaggerates differences between layers. The slab's free faces can set its gap. The melt's height is fixed by an assumed volume for each oxide, which the added thickness mostly repeats.", "note": "This is one small glass. Its step scatters from glass to glass by 0.6 to 1.2 V, depending on the layer, so only the mean of many is a prediction. A state's shares are as the DFT code divides it among the atoms, and another division would give other shares.", "zero_of_the_shifts": "The blank only adds HfO₂ to HfO₂, which should shift nothing, yet its vacuum step lies 0.26 ± 0.05 V from that of the stack with no layer, for an unknown cause. So the zero of these shifts is unsure by about that much, and those from the blank were mostly more negative than the measured ones.", "threshold_shift_of_all_cells_V": {"mean": -0.487, "standard_error": 0.064, "cells": 126, "mean_from_the_stack_with_no_layer": -0.21}, "r2SCAN": {"vacuum_step_hafnia_less_silica_eV": -1.064, "slab_gap_eV": 3.599, "highest_filled_state_shares": {"O": 0.95, "Si": 0.0, "Hf": 0.05, "Nb": 0.0, "Te": 0.0}, "lowest_empty_state_shares": {"O": 0.32, "Si": 0.0, "Hf": 0.04, "Nb": 0.63, "Te": 0.02}, "threshold_shift_V": -0.319, "largest_force_left_eV_per_angstrom": 0.084, "dopants": {"Nb": {"effective_coordination_number": 4.88, "oxygen_bond_angstrom": 1.933, "share_of_its_oxygens_on_Si": 0.08, "share_of_its_oxygens_on_Hf": 0.68}, "Te": {"effective_coordination_number": 2.95, "oxygen_bond_angstrom": 1.895, "share_of_its_oxygens_on_Si": 0.17, "share_of_its_oxygens_on_Hf": 0.5}}, "Si_O_Si_bridges": 46, "oxygens_on_one_Si": 4, "O_O_bonds": 0}, "structure_from_the_learned_potentials": {"cell_angstrom": [10.5, 10.5, 30.0], "elements": "O O O O O O O O Si O Si O O O Si O Si O O Si O Si O O Si Si Si O O O Si O O O Si O Si O O O Si O O O O O O O O Si Si Si Si O Si O O O O Si O O Si O Si O Si O O O Si Si Hf O O Hf Hf O O O O Hf O O O O O Hf O Hf O O O O Hf O O Hf O Hf O Hf O O O O O O Hf O O O O Hf Hf Hf O Hf O O Hf O O O Hf O Hf O O O Hf Hf O O Hf O Hf O O O Hf O Hf O O O O Nb O O O O O Nb Nb O O Nb Te O O O O Nb O O O O Te Nb O", "tags": "001010101101101100101000000111100101010101101000101000101111001110101011212122221212212111121121211212122211222212112122112122122122112111121211111111111111111111111111111", "positions_angstrom": [[5.346, 7.885, 5.57], [6.791, 5.822, 5.97], [8.677, 10.271, 10.4], [0.037, 2.566, 6.786], [6.083, 6.214, 11.871], [3.437, 4.273, 8.204], [8.59, 5.276, 12.072], [1.665, 0.792, 5.817], [3.625, 8.961, 11.238], [7.359, 2.007, 10.26], [1.586, 2.216, 6.58], [7.205, 4.915, 9.886], [0.01, 8.622, 11.078], [2.336, 8.826, 7.316], [8.334, 1.031, 9.411], [1.605, 3.079, 9.992], [7.77, 0.373, 6.418], [4.191, 5.452, 5.946], [6.464, 3.644, 12.097], [1.474, 7.513, 7.792], [5.526, 1.18, 11.872], [8.383, 5.905, 6.24], [7.542, 0.557, 8.014], [5.347, 9.317, 7.766], [9.937, 8.491, 6.03], [5.214, 8.133, 8.881], [2.143, 9.734, 5.955], [10.304, 3.344, 11.699], [4.98, 8.644, 12.066], [3.891, 8.452, 9.72], [9.917, 10.07, 11.457], [5.153, 6.782, 7.965], [8.458, 3.424, 8.105], [3.343, 2.304, 12.73], [2.932, 2.97, 9.02], [3.296, 0.04, 11.266], [5.375, 6.476, 6.368], [7.594, 8.161, 12.489], [8.534, 5.994, 7.865], [2.414, 8.037, 11.759], [9.028, 3.075, 6.607], [7.92, 1.649, 12.88], [9.878, 4.977, 9.785], [8.937, 9.77, 6.119], [0.619, 6.092, 11.7], [9.098, 7.178, 5.493], [3.725, 9.862, 5.514], [1.899, 6.135, 7.013], [9.795, 1.808, 9.384], [8.52, 4.809, 8.975], [6.282, 7.828, 11.572], [2.922, 4.879, 6.774], [5.168, 9.394, 6.137], [10.449, 7.977, 7.484], [8.497, 0.537, 13.913], [0.84, 8.941, 5.251], [6.438, 8.044, 9.965], [0.506, 0.808, 11.328], [9.452, 10.076, 13.011], [0.331, 2.252, 10.577], [6.382, 10.398, 5.704], [2.355, 1.893, 7.966], [1.124, 7.465, 10.957], [4.022, 2.353, 10.061], [6.838, 2.089, 11.787], [8.192, 1.866, 5.91], [3.993, 1.5, 11.474], [2.261, 3.598, 5.982], [1.5, 7.203, 9.392], [8.988, 4.465, 5.755], [10.046, 4.92, 11.395], [7.074, 4.991, 11.486], [3.966, 2.376, 24.324], [5.975, 4.372, 17.602], [2.677, 4.129, 24.694], [5.494, 7.448, 18.837], [1.3, 4.128, 23.224], [0.178, 9.378, 22.928], [7.958, 5.871, 22.734], [7.952, 9.373, 22.733], [8.021, 5.501, 16.412], [3.962, 9.376, 24.325], [3.918, 7.721, 20.191], [5.431, 5.877, 22.927], [5.116, 7.626, 24.746], [8.52, 4.21, 18.884], [2.704, 9.376, 22.742], [4.079, 4.025, 17.864], [8.914, 8.587, 18.596], [0.339, 4.209, 18.99], [1.478, 2.849, 14.837], [7.922, 7.624, 24.686], [6.752, 0.663, 21.078], [3.696, 8.996, 16.083], [1.299, 7.629, 23.226], [6.133, 9.289, 19.394], [2.671, 0.626, 24.696], [2.755, 9.393, 20.571], [1.51, 7.639, 21.16], [3.968, 5.876, 24.322], [9.069, 0.338, 20.234], [6.551, 4.127, 23.219], [1.536, 0.728, 21.052], [10.363, 7.628, 24.749], [5.118, 4.126, 24.747], [2.674, 7.629, 24.698], [7.343, 10.325, 14.739], [4.115, 4.817, 19.775], [9.211, 9.376, 24.317], [2.708, 5.88, 22.741], [0.18, 2.378, 22.928], [5.427, 9.378, 22.929], [4.088, 6.41, 17.583], [9.213, 2.377, 24.318], [5.466, 0.727, 19.121], [0.294, 0.851, 19.414], [5.114, 0.627, 24.749], [2.908, 2.322, 20.576], [7.921, 0.629, 24.682], [10.361, 0.627, 24.746], [5.659, 9.702, 15.639], [4.023, 0.545, 20.752], [7.924, 4.129, 24.695], [6.705, 7.459, 21.083], [6.544, 0.628, 23.217], [7.955, 2.385, 22.734], [7.811, 9.283, 20.565], [0.183, 5.879, 22.933], [10.365, 4.125, 24.748], [1.637, 2.428, 19.039], [1.298, 0.628, 23.224], [9.212, 5.875, 24.32], [2.381, 6.176, 15.167], [7.041, 4.091, 21.105], [6.547, 7.628, 23.216], [1.348, 8.117, 17.067], [2.809, 5.96, 20.666], [4.229, 2.371, 18.97], [0.934, 9.298, 19.477], [2.706, 2.374, 22.742], [8.009, 5.799, 20.619], [5.428, 2.378, 22.929], [8.013, 2.319, 20.523], [9.978, 5.56, 20.327], [9.246, 7.783, 20.904], [9.955, 2.652, 20.099], [1.545, 6.208, 19.123], [3.352, 1.995, 14.663], [10.24, 3.163, 17.187], [2.079, 4.53, 17.448], [4.078, 3.119, 15.904], [5.896, 7.815, 14.612], [5.58, 0.336, 17.205], [2.321, 9.717, 17.018], [0.421, 1.897, 15.999], [9.485, 1.332, 14.965], [0.528, 0.456, 17.417], [2.304, 6.382, 16.861], [7.488, 7.039, 14.139], [6.479, 8.121, 17.124], [9.949, 6.427, 17.93], [3.276, 10.017, 18.59], [4.554, 0.6, 14.583], [8.28, 7.295, 17.269], [1.758, 4.137, 21.018], [8.636, 7.894, 15.432], [7.215, 6.45, 18.837], [2.168, 0.696, 15.679], [7.689, 3.752, 17.238], [0.023, 7.521, 19.536], [7.03, 2.003, 18.844]]}, "structure_after_r2SCAN": {"cell_angstrom": [10.5, 10.5, 30.0], "elements": "O O O O O O O O Si O Si O O O Si O Si O O Si O Si O O Si Si Si O O O Si O O O Si O Si O O O Si O O O O O O O O Si Si Si Si O Si O O O O Si O O Si O Si O Si O O O Si Si Hf O O Hf Hf O O O O Hf O O O O O Hf O Hf O O O O Hf O O Hf O Hf O Hf O O O O O O Hf O O O O Hf Hf Hf O Hf O O Hf O O O Hf O Hf O O O Hf Hf O O Hf O Hf O O O Hf O Hf O O O O Nb O O O O O Nb Nb O O Nb Te O O O O Nb O O O O Te Nb O", "tags": "001010101101101100101000000111100101010101101000101000101111001110101011212122221212212111121121211212122211222212112122112122122122112111121211111111111111111111111111111", "positions_angstrom": [[5.346, 7.885, 5.57], [6.791, 5.822, 5.97], [8.668, 10.269, 10.391], [0.037, 2.566, 6.786], [6.07, 6.212, 11.843], [3.437, 4.273, 8.204], [8.574, 5.253, 12.062], [1.665, 0.792, 5.817], [3.61, 8.948, 11.224], [7.353, 2.012, 10.241], [1.586, 2.216, 6.58], [7.2, 4.912, 9.877], [-0.016, 8.604, 11.078], [2.336, 8.826, 7.316], [8.334, 1.033, 9.407], [1.606, 3.067, 9.994], [7.77, 0.373, 6.418], [4.191, 5.452, 5.946], [6.433, 3.639, 12.076], [1.474, 7.513, 7.792], [5.518, 1.163, 11.843], [8.383, 5.905, 6.24], [7.542, 0.557, 8.014], [5.347, 9.317, 7.766], [9.937, 8.491, 6.03], [5.214, 8.133, 8.881], [2.143, 9.734, 5.955], [10.305, 3.331, 11.7], [4.964, 8.637, 12.054], [3.883, 8.424, 9.712], [9.902, 10.057, 11.45], [5.153, 6.782, 7.965], [8.458, 3.424, 8.105], [3.311, 2.3, 12.671], [2.932, 2.97, 9.02], [3.287, 0.028, 11.229], [5.375, 6.476, 6.368], [7.569, 8.154, 12.49], [8.534, 5.994, 7.865], [2.393, 8.039, 11.753], [9.028, 3.075, 6.607], [7.906, 1.653, 12.85], [9.872, 4.962, 9.792], [8.937, 9.77, 6.119], [0.61, 6.08, 11.703], [9.098, 7.178, 5.493], [3.725, 9.862, 5.514], [1.899, 6.135, 7.013], [9.793, 1.807, 9.38], [8.52, 4.809, 8.975], [6.27, 7.828, 11.562], [2.922, 4.879, 6.774], [5.168, 9.394, 6.137], [10.449, 7.977, 7.484], [8.452, 0.526, 13.883], [0.84, 8.941, 5.251], [6.439, 8.064, 9.959], [0.499, 0.788, 11.316], [9.427, 10.068, 12.999], [0.331, 2.239, 10.576], [6.382, 10.398, 5.704], [2.355, 1.893, 7.966], [1.107, 7.455, 10.957], [4.028, 2.34, 10.037], [6.82, 2.088, 11.762], [8.192, 1.866, 5.91], [3.986, 1.484, 11.444], [2.261, 3.598, 5.982], [1.486, 7.202, 9.391], [8.988, 4.465, 5.755], [10.039, 4.905, 11.402], [7.058, 4.984, 11.475], [3.969, 2.372, 24.267], [5.963, 4.356, 17.535], [2.68, 4.125, 24.637], [5.471, 7.462, 18.76], [1.304, 4.124, 23.167], [0.182, 9.374, 22.87], [7.961, 5.867, 22.676], [7.956, 9.369, 22.676], [7.992, 5.51, 16.36], [3.966, 9.372, 24.267], [3.89, 7.726, 20.115], [5.435, 5.873, 22.869], [5.12, 7.622, 24.688], [8.504, 4.232, 18.807], [2.708, 9.372, 22.684], [4.058, 4.044, 17.795], [8.887, 8.591, 18.554], [0.322, 4.215, 18.934], [1.419, 2.828, 14.757], [7.926, 7.621, 24.628], [6.729, 0.67, 21.012], [3.626, 8.983, 16.043], [1.303, 7.625, 23.169], [6.112, 9.3, 19.336], [2.675, 0.622, 24.638], [2.748, 9.398, 20.511], [1.489, 7.64, 21.102], [3.972, 5.872, 24.265], [9.046, 0.342, 20.184], [6.555, 4.124, 23.162], [1.52, 0.731, 20.994], [10.366, 7.625, 24.692], [5.122, 4.123, 24.689], [2.678, 7.625, 24.64], [7.272, 10.309, 14.662], [4.087, 4.815, 19.72], [9.214, 9.372, 24.26], [2.712, 5.876, 22.683], [0.184, 2.375, 22.871], [5.43, 9.375, 22.872], [4.089, 6.391, 17.504], [9.216, 2.374, 24.26], [5.443, 0.741, 19.047], [0.267, 0.858, 19.371], [5.118, 0.624, 24.691], [2.89, 2.332, 20.511], [7.924, 0.625, 24.624], [10.365, 0.623, 24.688], [5.588, 9.692, 15.576], [4.005, 0.551, 20.683], [7.927, 4.126, 24.637], [6.693, 7.461, 21.025], [6.548, 0.624, 23.159], [7.958, 2.381, 22.676], [7.783, 9.289, 20.506], [0.187, 5.875, 22.876], [10.369, 4.122, 24.69], [1.617, 2.423, 18.98], [1.301, 0.624, 23.167], [9.216, 5.871, 24.262], [2.311, 6.175, 15.108], [7.039, 4.093, 21.047], [6.55, 7.624, 23.158], [1.284, 8.114, 17.014], [2.788, 5.963, 20.602], [4.205, 2.387, 18.903], [0.929, 9.297, 19.409], [2.71, 2.37, 22.685], [7.999, 5.811, 20.564], [5.432, 2.375, 22.871], [7.99, 2.317, 20.47], [9.972, 5.576, 20.276], [9.219, 7.775, 20.859], [9.925, 2.659, 20.039], [1.532, 6.226, 19.049], [3.299, 1.994, 14.611], [10.234, 3.158, 17.139], [2.062, 4.548, 17.392], [4.034, 3.098, 15.858], [5.844, 7.796, 14.569], [5.547, 0.323, 17.138], [2.253, 9.715, 16.978], [0.382, 1.885, 15.95], [9.407, 1.312, 14.966], [0.481, 0.454, 17.373], [2.29, 6.408, 16.796], [7.445, 7.042, 14.132], [6.442, 8.125, 17.063], [9.912, 6.431, 17.887], [3.247, 10.022, 18.526], [4.483, 0.586, 14.529], [8.256, 7.3, 17.227], [1.732, 4.139, 20.952], [8.592, 7.924, 15.385], [7.183, 6.46, 18.78], [2.115, 0.708, 15.641], [7.669, 3.758, 17.177], [-0.001, 7.527, 19.489], [7.009, 2.025, 18.776]]}, "run_times": ["melt and quench of 2 cells with the learned potential PET-MAD, 64 runs (171 atoms): 3,088 to 7,959 s each on 4 vCPUs (AMD EPYC, Intel Xeon).", "r²SCAN relaxation, 128 runs (171 atoms): 127 to 1,144 s each on 16 vCPUs (AMD EPYC, Intel Xeon).", "HSE06 single point, 4 runs (171 atoms): 452 to 833 s each on 16 vCPUs (AMD EPYC, Intel Xeon)."]}